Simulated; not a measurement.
{"formula": "Rb3Ag2CrF9", "space_group": "P-3m1", "property": "electric field gradients and quadrupole couplings", "method": {"name": "r²SCAN+U (U = 1 eV on Cr)", "program": "dft", "known_error": "In our tests on 74 crystals, none a known magnet or with a U, 83 quadrupole couplings lay typically 10% from the measured ones, but small ones can be far off, and in four salts with nearly degenerate d orbitals Fe's Mössbauer splittings were mostly 1.6 to 3 times too large."}, "notes": ["The gradients are for atoms at rest. Vzz is the tensor's principal value of largest size. A coupling is the size of eQVzz/h, for the isotope's tabulated quadrupole moment Q (Stone, IAEA, INDC(NDS)-0833, 2021). A site's number counts its element's sites in the structure's order.", "The gradients are those of the magnetic state, whose order, uneven filling of the orbitals or slight distortion can give a site a gradient or an asymmetry that the structure's symmetry forbids. Where it makes a site's atoms differ, the largest is given. An NQR line leaves out the hyperfine field of that order, which would split it.", "The remaining notes are on the crystal's structure and ground state.", "r²SCAN+U can choose the wrong magnetic order, or give one to a crystal that really has none."], "caution": "Some of these results are doubtful; see the notes after them.", "structure": {"cell": {"a": 6.102, "c": 7.501}, "sites": [["Rb", "1a", 0, 0, 0], ["Rb", "2d", "1/3", "2/3", 0.3168], ["Ag", "2d", "1/3", "2/3", 0.8216], ["Cr", "1b", 0, 0, 0.5], ["F", "3e", 0.5, 0, 0], ["F", "6i", 0.149, 0.851, 0.6465]], "relaxed_in": "r²SCAN+U (U = 1 eV on Cr)", "starting_structure": "a calculated one from the Alexandria database"}, "values": {"sites": {"Rb1": {"Vzz_1e21_V_per_m2": 0.82, "asymmetry": 0.0, "Vzz_axis": "along c", "isotope": "87Rb", "quadrupole_coupling_size_MHz": 2.65, "highest_NQR_line_MHz": 1.33}, "Rb2": {"Vzz_1e21_V_per_m2": -0.63, "asymmetry": 0.0, "Vzz_axis": "along c", "isotope": "87Rb", "quadrupole_coupling_size_MHz": 2.02, "highest_NQR_line_MHz": 1.01}, "Ag": {"Vzz_1e21_V_per_m2": -0.14, "asymmetry": 0.0}, "Cr": {"Vzz_1e21_V_per_m2": 0.09, "asymmetry": 0.0, "isotope": "53Cr", "quadrupole_coupling_size_MHz": 0.344, "highest_NQR_line_MHz": 0.172}, "F1": {"Vzz_1e21_V_per_m2": 12.3, "asymmetry": 0.01}, "F2": {"Vzz_1e21_V_per_m2": 10.2, "asymmetry": 0.0}}}, "ground_state": {"method": "r²SCAN+U", "program": "dft", "energy_above_hull_meV_per_atom": 17, "magnetic_order": "ferromagnetic"}, "notes_on_the_results": {"notes": ["At Ag, Cr, F1 and F2, a coarser mesh of k-points may change the gradient by up to a quarter, or by 0.04 × 10²¹ V/m² where it is small.", "The remaining notes are on the crystal's structure and ground state.", "The Cr ions lie on a symmetry axis and, by a rough count from the net moment, may have their d level partly filled. Uniform strains that split it led to no clearly lower state, but no run started from a Jahn–Teller distortion that alternates from ion to ion. So r²SCAN+U could have missed a gap that needs such a distortion, or an order of the orbitals or charges.", "The electrons with a U may settle in several states, and this is the lowest that a search found in this cell.", "The ground state's Fermi level lies about 0.2 eV below a gap of about 2.8 eV, with 1 hole between them for every 15 atoms.", "The crystal comes out as a metal with its U, which suits insulators: a U favours moments, and an order of charges or orbitals that would open a gap can be missed."]}, "run_times": {"this_property": ["r²SCAN+U single point with electric field gradients, 2 runs (15 atoms, spin-polarised): 35 s (448 k-points) and 55 s (972 k-points) on 16 vCPUs (Intel Xeon)."]}}